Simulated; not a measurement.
{"formula": "HfNiAu", "space_group": "I4mm", "property": "plasma frequency and Fermi velocity", "method": {"name": "r²SCAN", "program": "The DFT code and BoltzTraP2 26.3.1", "known_error": "In our tests on 28 metals, its plasma frequencies missed the measured ones by 13% in the median and were mostly too high, most of all in the magnets Fe and FeSn, at 1.7 and 2.6 times the measured."}, "notes": ["BoltzTraP2 interpolated the bands from 387 irreducible k-points. The sums over the Fermi surface are at 300 K, without spin–orbit coupling. The plasma frequency is Drude's, unscreened. All electrons are taken to have one mean free path λ, which isn't calculated. Correlations that make electrons heavier are left out."], "values": {"plasma_frequency_eV": 4.4, "rms_fermi_velocity_1e5_m_per_s": 5.91, "resistivity_times_mean_free_path_1e-16_ohm_m2": 15.5, "lowest_plasma_frequency_eV": 3.65, "highest_plasma_frequency_eV": 4.73, "resistivity_times_mean_free_path_along_best_axis_1e-16_ohm_m2": 14.0, "resistivity_times_mean_free_path_along_worst_axis_1e-16_ohm_m2": 19.6}, "structure": {"cell": {"a": 3.367, "c": 8.545}, "sites": [["Hf", "2a", 0, 0, 0], ["Ni", "2a", 0, 0, 0.3507], ["Au", "2a", 0, 0, 0.6782]], "relaxed_in": "r²SCAN", "starting_structure": "a calculated one, made by putting other elements into a structure from the Materials Project or the Crystallography Open Database and relaxing it with the learned potential PET-OMat"}, "ground_state": {"method": "r²SCAN", "program": "dft", "energy_above_hull_meV_per_atom": 16, "magnetic_order": "none"}, "notes_on_the_results": {"notes": ["The plasma frequency is 4.73 eV in the ab plane and 3.65 along c, with a root mean square of 4.40. On their own k-mesh, these sums have 0.34 states per eV and atom at the Fermi level.", "The resistivity times λ is 14.0 × 10⁻¹⁶ Ω m² in the ab plane and 19.6 along c, with a harmonic mean of 15.5."]}, "run_times": {"this_property": ["r²SCAN single point with band energies, 3 runs (3 atoms, 864 k-points): from 7 s (bands at 153 k-points) to 16 s (bands at 320 k-points) on 4 vCPUs, summing to 34 s.", "BoltzTraP2, band interpolation and Boltzmann transport, 2 runs (3 atoms, 1 band): 6 s (153 irreducible k-points) and 6 s (387 irreducible k-points) on 4 vCPUs (Intel Xeon).", "Together these used 3.1 vCPU-minutes."]}}